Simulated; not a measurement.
{"formula": "Y6Sn2ON", "space_group": "Fm-3m", "property": "optical response and colour of a metal", "method": {"name": "r²SCAN", "program": "dft", "known_error": "In our tests on 21 metals, its reflectance near 633 nm missed the measured one by 4 percentage points in the median, but by 19 to 28 in copper, TiN and AuAl₂, and in an earlier test by 38 in VN."}, "notes": ["The spectrum is that of independent particles, without local fields or spin–orbit coupling. The free electrons' damping isn't calculated, but taken as 0.1 eV. The transitions between bands are smeared by 0.1 eV, and their lifetimes, which would smooth peaks and dips, are left out.", "A reflectance is a flat surface's at normal incidence, and the colour is that of its mirror reflection in daylight. They and ε are means over polarisations. The film is free-standing and has that mean ε, and the sunlight is AM1.5G. The sphere is far smaller than the wavelength, and a value for a range is a mean over photon energy. The dip is the lowest clear local minimum from 390 to 750 nm, and its place is only rough.", "The lowest plasmon is taken as the first energy at which ε₁ rises through zero with an ε₂ under 2, or under 5 if that zero is sharp. The strongest peak of energy loss can lie far higher."], "values": {"unscreened_plasma_energy_of_free_electrons_eV": 3.92, "lowest_plasmon_eV": 2.12, "interband_onset_eV": null, "width_of_clear_window_above_plasmon_eV": 0.0, "reflectance_percent": {"450 nm": 42, "550 nm": 20, "633 nm": 58, "650 nm": 61}, "permittivity_at_633_nm": {"ε1": -5.2, "ε2": 6.0}, "dip_in_reflectance": {"wavelength_nm": 560, "reflectance_percent": 18}, "interband_ε2": {"0.5 eV": 10, "0.75 eV": 15, "1 eV": 25, "1.25 eV": 26, "1.5 eV": 19, "2 eV": 4.8, "3 eV": 13, "5 eV": 7.6}, "plasmonic_quality_−ε1/ε2_at_633_nm": 0.86, "colour_CIELAB": {"L*": 61, "a*": 30, "b*": -16, "C*": 34}, "sunlight_absorbed_by_an_opaque_piece_percent": 48, "daylight_through_a_10_nm_film_percent": 61, "absorption_of_a_small_sphere_in_water_um2_per_um3": {"400 to 700 nm": 19, "700 to 1350 nm": 7.1}, "mean_interband_ε2_from_800_to_2500_nm": 20}, "structure": {"cell": {"a": 9.547}, "sites": [["Y", "24e", 0.2521, 0, 0], ["Sn", "8c", 0.25, 0.25, 0.25], ["O", "4a", 0, 0, 0], ["N", "4b", 0.5, 0.5, 0.5]], "relaxed_in": "r²SCAN", "starting_structure": "a calculated one from the Alexandria database"}, "ground_state": {"method": "r²SCAN", "program": "dft", "energy_above_hull_meV_per_atom": 113, "magnetic_order": "none"}, "notes_on_the_results": {"notes": ["The mean ε₁ first rises through zero at 0.81 eV, but with an ε₂ of 22 that is too damped to count as a plasmon. The lowest zero that is sharp, or has little loss, is the plasmon at 2.12 eV.", "Up to 8 eV, the mean ε₂ of the transitions between bands has local peaks of 25 at 1.0 eV, 15 at 3.3 eV, 10 at 4.5 eV and 4.2 at 7.5 eV. It is already over 1 at 0.3 eV, the lowest energy that is looked at, so no onset is given. It is over 1 at the plasmon, so no clear window, in which it would stay under 1, opens there.", "Between 0.5 and 5 eV, a small sphere of it in water absorbs with its most prominent peak at 2.04 eV, where its cross-section for each volume is 48 μm² per μm³ and ε is −2.5 + 4.3i. By 5 eV that cross-section has risen further, to 60. The sphere's plasmon needs ε₁ near −3.5 and a small ε₂."]}, "run_times": {"this_property": ["r²SCAN single point with independent-particle optics (10 atoms, 7×7×7 k-mesh, 150 bands, k·p interpolation between the k-points): 45 s on 4 vCPUs (AMD EPYC)."]}}